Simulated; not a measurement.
{"series": "Ni on B's site in different crystals, at a charge of −1, as a scatterer of heat", "what_changes": "the host, in order of its own conductivity", "about": "These values are gathered from the members' own records, and the series may have further members that aren't given here. A pair of members is compared in the methods that have both. The methods disagree on it if two put it in opposite orders, each by more than any stated margin, and it's otherwise too close to tell if one is within that margin. Signs are counted likewise. A percentage is null where the mean size is within the margin. Agreement between methods doesn't show that they're right.", "quantities": [{"quantity": "the thermal resistivity that 1e20 defects per cm³ add at 300 K, in m K/kW", "methods_and_checks": ["Each value is from VASP's force constants in that method, our T-matrix for one defect, and phono3py's Boltzmann equation, with our own sum over the three lowest branches. HSE06 and PBEsol take part of their force constants from r²SCAN, so the three aren't independent. Scattering by free carriers is left out, and for dopants that give them the measured added resistivity is typically four times r²SCAN's. For other impurities r²SCAN's is typically off by a factor of 1.6, either way. Both missed our pass mark of 1.5. Defects nearly always lower the conductivity, so the tally of signs says little here."], "members": [{"member": "BP", "note": "It's rough in every method, for a reason that its own record gives.", "r²SCAN": 7.81, "HSE06": 9.22, "PBEsol": 7.88}, {"member": "BAs", "note": "It's rough in HSE06, for a reason that its own record gives.", "r²SCAN": 11.0, "HSE06": 12.8, "PBEsol": 11.0}], "agreement": {"all methods": {"on_each_member's_sign": {"agree": 2, "disagree": 0}, "on_each_pair's_order": {"agree": 1, "disagree": 0}}, "HSE06 against r²SCAN": {"on_each_member's_sign": {"agree": 2, "disagree": 0}, "on_each_pair's_order": {"agree": 1, "disagree": 0}, "mean_difference": 1.61, "mean_absolute_difference_as_percent_of_the_mean_size": 17.1, "mean_absolute_difference_in_changes_between_members_as_percent_of_their_mean_size": 12.2}, "PBEsol against r²SCAN": {"on_each_member's_sign": {"agree": 2, "disagree": 0}, "on_each_pair's_order": {"agree": 1, "disagree": 0}, "mean_difference": 0.035, "mean_absolute_difference_as_percent_of_the_mean_size": 0.4, "mean_absolute_difference_in_changes_between_members_as_percent_of_their_mean_size": 2.2}}}, {"quantity": "the fall in the conductivity, as a mean over directions, at 300 K with 1e20 defects per cm³, in per cent", "methods_and_checks": ["Each value is from VASP's force constants in that method, our T-matrix for one defect, and phono3py's Boltzmann equation, with our own sum over the three lowest branches. HSE06 and PBEsol take part of their force constants from r²SCAN, so the three aren't independent. Scattering by free carriers is left out, and for dopants that give them the measured added resistivity is typically four times r²SCAN's. For other impurities r²SCAN's is typically off by a factor of 1.6, either way. Both missed our pass mark of 1.5. Defects nearly always lower the conductivity, so the tally of signs says little here."], "members": [{"member": "BP", "note": "It's rough in every method, for a reason that its own record gives.", "r²SCAN": 77.9, "HSE06": 82.5, "PBEsol": 78.9}, {"member": "BAs", "note": "It's rough in HSE06, for a reason that its own record gives.", "r²SCAN": 94.1, "HSE06": 95.4, "PBEsol": 93.2}], "agreement": {"margin": 1.0, "all methods": {"on_each_member's_sign": {"agree": 2, "disagree": 0}, "on_each_pair's_order": {"agree": 1, "disagree": 0}}, "HSE06 against r²SCAN": {"on_each_member's_sign": {"agree": 2, "disagree": 0}, "on_each_pair's_order": {"agree": 1, "disagree": 0}, "mean_difference": 2.95, "mean_absolute_difference_as_percent_of_the_mean_size": 3.4, "mean_absolute_difference_in_changes_between_members_as_percent_of_their_mean_size": 20.4}, "PBEsol against r²SCAN": {"on_each_member's_sign": {"agree": 2, "disagree": 0}, "on_each_pair's_order": {"agree": 1, "disagree": 0}, "mean_difference": 0.05, "mean_absolute_difference_as_percent_of_the_mean_size": 1.1, "mean_absolute_difference_in_changes_between_members_as_percent_of_their_mean_size": 11.7}}}, {"quantity": "the guest's mean stiffness against being moved alone, as a change in per cent from that of the atom that it replaces", "methods_and_checks": ["Each value is from VASP's force constants in that method, our T-matrix for one defect, and phono3py's Boltzmann equation, with our own sum over the three lowest branches. HSE06 and PBEsol take part of their force constants from r²SCAN, so the three aren't independent. Scattering by free carriers is left out, and for dopants that give them the measured added resistivity is typically four times r²SCAN's. For other impurities r²SCAN's is typically off by a factor of 1.6, either way. Both missed our pass mark of 1.5."], "members": [{"member": "BP", "note": "It's rough in every method, for a reason that its own record gives.", "r²SCAN": -9.0, "HSE06": -16.0, "PBEsol": -10.0}, {"member": "BAs", "note": "It's rough in HSE06, for a reason that its own record gives.", "r²SCAN": -6.0, "HSE06": -12.0, "PBEsol": -6.0}], "agreement": {"margin": 2.0, "all methods": {"on_each_member's_sign": {"agree": 2, "disagree": 0}, "on_each_pair's_order": {"agree": 1, "disagree": 0}}, "HSE06 against r²SCAN": {"on_each_member's_sign": {"agree": 2, "disagree": 0}, "on_each_pair's_order": {"agree": 1, "disagree": 0}, "mean_difference": -6.5, "mean_absolute_difference_as_percent_of_the_mean_size": 86.7, "mean_absolute_difference_in_changes_between_members_as_percent_of_their_mean_size": 33.3}, "PBEsol against r²SCAN": {"on_each_member's_sign": {"agree": 2, "disagree": 0}, "on_each_pair's_order": {"agree": 1, "disagree": 0}, "mean_difference": -0.5, "mean_absolute_difference_as_percent_of_the_mean_size": 6.7, "mean_absolute_difference_in_changes_between_members_as_percent_of_their_mean_size": 33.3}}}]}